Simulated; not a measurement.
{"formula": "Hg2Te2O7", "space_group": "C2/c", "property": "spin–orbit splittings at the band edges", "method": {"name": "r²SCAN with spin–orbit coupling", "program": "dft", "known_error": "In our tests on 11 semiconductors with no atom heavier than tellurium, r²SCAN's split-off energies were typically 5% under the measured ones (in Carrier and Wei, arXiv:cond-mat/0403409), while its gaps are usually too narrow, and its spin splittings have had only one test against measurement (Sakano et al., arXiv:1205.3005)."}, "notes": ["The bands, and so the gap, were made self-consistent with spin–orbit coupling, with no atom moved.", "The crystal has an inversion, which with time reversal keeps every level twofold, so no band's spins are split.", "The remaining notes are on the crystal's structure and ground state.", "The gap in r²SCAN is typically 20 to 30% too narrow, by our tests."], "structure": {"cell": {"a": 13.029, "b": 7.443, "c": 13.462, "beta": 112.71}, "sites": [["Hg", "4c", 0.25, 0.25, 0], ["Hg", "4d", 0.25, 0.25, 0.5], ["Hg", "4e", 0, 0.2017, 0.25], ["Hg", "4e", 0, 0.7255, 0.25], ["Te", "4a", 0, 0, 0], ["Te", "4b", 0, 0.5, 0], ["Te", "8f", 0.2269, 0.4943, 0.2556], ["O", "8f", 0.0393, 0.2512, 0.545], ["O", "8f", 0.0568, 0.4416, 0.1524], ["O", "8f", 0.0672, 0.0178, 0.397], ["O", "8f", 0.1437, 0.07, 0.1046], ["O", "8f", 0.147, 0.4754, 0.0017], ["O", "8f", 0.1682, 0.295, 0.7978], ["O", "8f", 0.1907, 0.3045, 0.3302]], "relaxed_in": "r²SCAN", "starting_structure": "a measured one from the Crystallography Open Database"}, "values": {"r²SCAN_gap_without_the_coupling_eV": 2.19, "r²SCAN_gap_with_the_coupling_eV": 2.15, "valence_top_at": "Γ", "conduction_bottom_at": "Γ", "valence_spin_splitting_meV": 0, "valence_spin_splitting_coefficient_α_eV_Å": 0, "conduction_spin_splitting_meV": 0, "conduction_spin_splitting_coefficient_α_eV_Å": 0}, "ground_state": {"method": "r²SCAN", "program": "dft", "energy_above_hull_meV_per_atom": 6, "magnetic_order": "none"}, "notes_on_the_results": {"notes": ["Without the coupling, neither edge is a threefold level that lies clear of the other bands, so no split-off energy is given."]}, "run_times": {"this_property": ["r²SCAN+SOC single point with band energies (44 atoms, 15 k-points, with a search for the band edges over many further k-points): 96 s on 16 vCPUs (Intel Xeon)."]}}